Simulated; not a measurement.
{"formula": "Fe3PtAs8", "space_group": "P2/m", "property": "band gap", "method": {"name": "HSE06, without phonons or spin–orbit coupling", "program": "dft", "known_error": "In our tests HSE06 closed several narrow gaps, of up to 0.3 eV, and an optical one of 0.75 eV. A zero can also be false where the real crystal has a lower symmetry."}, "notes": ["The run keeps the crystal's symmetry, so it could miss a gap that needs orbitals or charges to order.", "The remaining notes are on the crystal's structure and ground state.", "r²SCAN puts the magnetic metals Cr, Fe and Co too low in energy beside many of their compounds, so one that has been made can seem unstable, most of all where that element is among its competing phases.", "r²SCAN can give a metal moments that are too large, or that the real one lacks, and can choose the wrong order."], "values": {"band_gap_eV": 0.0}, "structure": {"cell": {"a": 5.159, "b": 3.187, "c": 12.006, "beta": 89.83}, "sites": [["Fe", "1a", 0, 0, 0], ["Fe", "2n", 0.4964, 0.5, 0.7518], ["Pt", "1c", 0, 0, 0.5], ["As", "2m", 0.1867, 0, 0.6926], ["As", "2m", 0.1948, 0, 0.1826], ["As", "2n", 0.3158, 0.5, 0.9321], ["As", "2n", 0.333, 0.5, 0.4271]], "relaxed_in": "r²SCAN", "starting_structure": "a guess, made by putting other elements into a structure that a learned potential had relaxed, and scaling its cell"}, "ground_state": {"method": "r²SCAN", "program": "dft", "energy_above_hull_meV_per_atom": 37, "band_gap_eV": 0.0, "band_gap_with_spin_orbit_eV": 0.0, "magnetic_order": "ferrimagnetic", "kind_of_order_is_decided_in_this_method": false}, "notes_on_the_results": {"notes": ["Neither spin has a gap at the Fermi level in HSE06.", "HSE06's result is from a start with a U on the d or f orbitals (but none in the result), which ends 16 meV per atom below the usual start, with no atom moved."]}, "run_times": {"this_property": ["HSE06 single point with band energies (12 atoms, 84 k-points, bands at 6 k-points, spin-polarised): 9.9 min on 16 vCPUs (AMD EPYC).", "HSE06 single point (12 atoms, 84 k-points, spin-polarised): 49 s on 16 vCPUs (AMD EPYC).", "HSE06 single point with band energies (12 atoms, 84 k-points, bands at 6 k-points, spin-polarised): 67 s on 16 vCPUs (AMD EPYC).", "Together these used 3.2 vCPU-hours."]}}